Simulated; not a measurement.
{"formula": "La2Pd4ZnP3", "space_group": "P-4m2", "property": "Bader charges", "method": {"name": "r²SCAN, with Bader's analysis of the density", "program": "our DFT code", "known_error": "In our tests on over 100 crystals, our DFT code's and VASP's mean charges of an element differed by 0.01 e in the median, and by about 0.3 e at most, in perchlorates, where our DFT code's match a calculation with all the electrons."}, "notes": ["Sites are numbered by element in the order of the structure's list, and are given only where an element's atoms differ by 0.05 e or more.", "A Bader charge is not an oxidation state: in a salt it's usually smaller, and in an alloy it also counts how the atoms share the space.", "Our own script averages the atoms' charges, and gives any maximum of the density on a bond between two like atoms of a non-metal or metalloid to those atoms.", "Electrons between the atoms, as in an electride, count as an atom's unless the density has a maximum there."], "values": {"mean_charges_e": {"La": 1.63, "Pd": -0.43, "Zn": 0.29, "P": -0.6}, "charges_of_unlike_sites_e": {"Pd1": -0.29, "Pd2": -0.27, "Pd3": -0.59, "P1": -0.57, "P2": -0.62}, "mean_basin_volumes_Å3": {"La": 20.7, "Pd": 18.0, "Zn": 13.4, "P": 18.0}}, "structure": {"cell": {"a": 4.26, "c": 9.971}, "sites": [["La", "2g", 0, 0.5, 0.2441], ["Pd", "1a", 0, 0, 0], ["Pd", "1b", 0.5, 0.5, 0], ["Pd", "2g", 0, 0.5, 0.6251], ["Zn", "1c", 0.5, 0.5, 0.5], ["P", "1d", 0, 0, 0.5], ["P", "2g", 0, 0.5, 0.8654]], "relaxed_in": "r²SCAN", "starting_structure": "a calculated one from the Alexandria database"}, "ground_state": {"method": "r²SCAN", "program": "our DFT code", "energy_above_hull_meV_per_atom": 91, "magnetic_order": "none"}, "run_times": {"this_property": ["Our DFT code, r²SCAN single point with Bader charges (10 atoms, 486 k-points): 41 s on 4 vCPUs (AMD EPYC)."]}}